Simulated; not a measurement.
{"reaction": "ZnMe(NHiPr) → ZnHMe + HN=CMe2", "what": "β-Hydride elimination from NHiPr in (isopropylamido)(methyl)zinc, in the gas", "ligands": {"Me": "methyl", "NHiPr": "isopropylamido"}, "about": "Each species is calculated as one uncharged molecule in vacuum, in its lowest form found, whatever its form in a real solid, liquid or vapour. Molecules are chosen to fill series, and some have never been made.", "series": ["β-Hydride elimination from X in ZnMeX, in the gas"], "method": {"program": "The DFT code, in Gaussian basis sets, with all electrons and scalar relativity (X2C).", "structures": "Shapes, conformers and spins were searched with the learned potential OrbMol-v2. The lowest few of each spin were then relaxed in PBE0-D3(BJ), which also gave the harmonic vibrations. That used x2c-TZVPPall on C and H, and the energies' basis on other atoms.", "energies": "Single points on those structures, each with a search for lower electronic states, in x2c-TZVPPall (quadruple zeta from K on) with added diffuse functions, and with no counterpoise correction. Open shells are unrestricted, and so is a singlet where that lowers it. Each species has the spin that is lowest in ωB97M-V, which is the main method. ωB97M(2) is a double hybrid.", "CCSD(T)": "On restricted Hartree–Fock orbitals, in x2c-TZVPPall, plus MP2's change on going to x2c-QZVPPall with added diffuse functions. Hf to Hg instead have cc-pwCVTZ-PP and cc-pwCVQZ-PP, with core potentials. The valence is correlated, with any shells just under it, and the rest is frozen. It isn't extrapolated to a complete basis.", "thermal_terms": "An ideal gas at 1 bar, of rigid rotors with PBE0-D3(BJ)'s unscaled harmonic vibrations. The entropy of modes under about 100 cm⁻¹ is damped by Grimme's formula. Only one conformer counts, so entropies and free energies of floppy molecules are rough. All the methods share these terms, and the spin–orbit shift.", "charges_and_bond_orders": "Intrinsic charges and spin populations come from the DFT code's own form of intrinsic atomic orbitals, and bond orders are Wiberg–Mayer indices in similar orbitals.", "spin_orbit_coupling": "Only degenerate radicals' first-order lowering is counted, from their PBE0 orbitals, or for a free atom from the DFT code's built-in PBE atom."}, "check_against_measurements": "This kind of step is unchecked, as the check had no such case. On 16 measured enthalpies of reductive elimination (of H2, CH4, SiH4 or a halogen, mostly from groups 13 and 14), ωB97M-V is off by a mean of 11 kJ/mol (3.7%), and passes the marks that were set beforehand.", "check_of_the_search": "Of 139 random reactions that were searched again, with 2.5 times the effort and other random starts, 0 of 263 species and 2 of 32 saddles came out over 4 kJ/mol lower. The largest fall in a barrier was 41 kJ/mol (13%). The reaction enthalpies moved by a mean of 0.1 kJ/mol (0.04%). That leaves out 1 whose repeat hadn't ended.", "products_less_reactants": {"enthalpy_at_298_K_kJ_per_mol": {"ωB97M-V": 91.2, "PBE0-D3(BJ)": 100.3, "r²SCAN-D4": 96.2, "ωB97M(2)": 99.4, "CCSD(T)": 104.5}, "agreement": "The 5 values agree on its sign. They span 13 kJ/mol, or 15% of ωB97M-V's.", "its_parts_kJ_per_mol": {"ωB97M-V electronic energy": 108.5, "spin–orbit shift": 0.0, "PBE0-D3(BJ) zero-point energy": -17.9, "heating to 298 K": 0.5}, "PBE0-D3(BJ)_entropy_at_298_K_J_per_mol_K": 137, "ωB97M-V_Gibbs_energy_at_1_bar_kJ_per_mol": {"298 K": 50, "500 K": 20, "700 K": -10}, "D3(BJ)_dispersion's_part_of_PBE0's_value_kJ_per_mol": 9.2}, "barrier": {"path": "One step, in the reactant's spin, in which a hydrogen moves from the ligand's β carbon to the centre, through a four-membered ring. No other mechanism was searched, and one may be faster.", "search": "It's the lowest found in 16 tries with the learned potential OrbMol-v2, refined in PBE0-D3(BJ). Only the potential's own saddle, which lies close by, was followed downhill to both sides.", "check_against_measurements": "This reaction counts as unchecked, as the check had too few cases like it. A check on 9 measured activation energies (of β-hydride elimination from alkyls of B, Al and Ga, and of the decay of SiH4, Si2H6 and GeH4) missed its marks, as only 5 gave a saddle in PBE0. With ωB97M-V added for such saddles, 9 of the same cases give one, and ωB97M-V is off by a mean of 10 kJ/mol (6.3%), and most on Si2H6, whose saddle lies under its products. Its changes between like molecules are 83% off, and too few are clear for a verdict.", "from_the_separate_reactants_to_the_saddle_without_tunnelling": {"enthalpy_at_298_K_kJ_per_mol": {"ωB97M-V": 159.4, "PBE0-D3(BJ)": 154.9, "r²SCAN-D4": 143.0, "ωB97M(2)": 161.7, "CCSD(T)": 157.3}, "agreement": "The 5 values agree on its sign. They span 19 kJ/mol, or 12% of ωB97M-V's.", "its_parts_kJ_per_mol": {"ωB97M-V electronic energy": 175.2, "spin–orbit shift": 0.0, "PBE0-D3(BJ) zero-point energy": -14.5, "heating to 298 K": -1.4}, "PBE0-D3(BJ)_entropy_at_298_K_J_per_mol_K": -16, "ωB97M-V_Gibbs_energy_at_1_bar_kJ_per_mol": {"298 K": 164, "500 K": 167, "700 K": 169}, "D3(BJ)_dispersion's_part_of_PBE0's_value_kJ_per_mol": -1.2}, "saddle_in_PBE0-D3(BJ)": {"imaginary_wavenumber_cm⁻¹": 641, "breaking": [{"bond": "C–H", "length_Å": 1.669, "order": 0.38}, {"bond": "Zn–N", "length_Å": 2.041, "order": 0.17}], "forming": [{"bond": "Zn–H", "length_Å": 1.674, "order": 0.19}], "moving_hydrogen's_intrinsic_charge_e": -0.4, "centre's_intrinsic_charge_e": 1.3, "atoms_Å": "Zn 0.000 0.000 0.000; C 0.600 -0.386 1.793; H -0.253 -0.502 2.464; H 1.204 0.448 2.157; H 1.206 -1.291 1.828; C -1.718 -0.323 -2.846; C -0.970 0.619 -1.944; C -0.070 1.597 -2.650; N -1.536 1.076 -0.806; H -2.209 -1.112 -2.277; H -2.490 0.257 -3.363; H -1.066 -0.775 -3.592; H 0.278 -0.432 -1.594; H 0.599 1.101 -3.352; H -0.712 2.296 -3.197; H 0.511 2.178 -1.935; H -2.380 0.551 -0.589"}}, "rates": {"method": "Transition-state theory for this one path, with no tunnelling or recrossing. It's capped where the step or its reverse would outrun the collisions of hard spheres 5 Å across. It's the forward rate alone, in the high-pressure limit, so a small molecule at a reactor's pressure can be far slower, and a surface far faster. The rates aren't checked against measurements, and an error of 10 kJ/mol changes one 8-fold at 300 °C. The methods share their entropies, whose error can be tenfold too, and isn't in the spread.", "200 °C": {"log10_of_the_rate_per_s": {"ωB97M-V": -5.4, "PBE0-D3(BJ)": -4.9, "r²SCAN-D4": -3.5, "ωB97M(2)": -5.6, "CCSD(T)": -5.1}, "spread_across_methods_in_powers_of_ten": 2.1, "in_ωB97M-V": {"set_by": "the saddle", "ΔH_kJ_per_mol": 159, "log10_of_the_prefactor_of_exp(−ΔH/RT)_per_s": 12.2}}, "300 °C": {"log10_of_the_rate_per_s": {"ωB97M-V": -2.2, "PBE0-D3(BJ)": -1.8, "r²SCAN-D4": -0.7, "ωB97M(2)": -2.4, "CCSD(T)": -2.0}, "spread_across_methods_in_powers_of_ten": 1.7, "in_ωB97M-V": {"set_by": "the saddle", "ΔH_kJ_per_mol": 159, "log10_of_the_prefactor_of_exp(−ΔH/RT)_per_s": 12.3}}, "400 °C": {"log10_of_the_rate_per_s": {"ωB97M-V": 0.1, "PBE0-D3(BJ)": 0.4, "r²SCAN-D4": 1.3, "ωB97M(2)": -0.1, "CCSD(T)": 0.2}, "spread_across_methods_in_powers_of_ten": 1.5, "in_ωB97M-V": {"set_by": "the saddle", "ΔH_kJ_per_mol": 159, "log10_of_the_prefactor_of_exp(−ΔH/RT)_per_s": 12.4}}}, "species": [{"species": "ZnMe(NHiPr)", "name": "(isopropylamido)(methyl)zinc", "formula": "C4H11NZn", "spin": "singlet", "starts_relaxed": {"by the learned potential": 32, "by DFT, until clearly higher": 1}, "in_PBE0-D3(BJ)": {"bonds_to_the_centre": [{"ligand": "Me", "count": 1, "distances_Å": {"Zn–C": 1.911}, "bond_order": 0.63, "relaxed_force_constant_N_per_m": 242, "ligand's_intrinsic_charge_e": -0.55}, {"ligand": "NHiPr", "count": 1, "distances_Å": {"Zn–N": 1.806}, "bond_order": 0.5, "relaxed_force_constant_N_per_m": 333, "ligand's_intrinsic_charge_e": -0.7}], "angles_degrees": {"C–Zn–N": [179]}, "centre's_charge_e": {"intrinsic": 1.25, "Bader": 0.93}, "dipole_moment_D": 0.17, "highest_filled_level_eV": -5.96, "orbital_gap_eV": 5.61, "zero_point_energy_kJ_per_mol": 380.9, "entropy_at_298_K_J_per_mol_K": 412, "strongest_harmonic_infrared_bands_[cm⁻¹,km/mol]": [[709, 57], [1306, 76], [2950, 61], [3111, 63], [3125, 52]], "atoms_Å": "Zn 0.000 0.000 0.000; C 0.793 0.662 1.607; H 0.043 1.108 2.264; H 1.535 1.430 1.376; H 1.296 -0.134 2.159; C -1.739 0.367 -3.508; C -0.491 -0.222 -2.863; C 0.644 0.785 -2.877; N -0.735 -0.666 -1.509; H -2.559 -0.354 -3.492; H -2.062 1.255 -2.958; H -1.558 0.646 -4.549; H -0.173 -1.077 -3.482; H 0.876 1.113 -3.891; H 0.370 1.673 -2.296; H 1.554 0.355 -2.448; H -1.504 -1.315 -1.453"}}, {"species": "ZnHMe", "name": "hydrido(methyl)zinc", "formula": "CH4Zn", "spin": "singlet", "starts_relaxed": {"by the learned potential": 24, "by DFT, until clearly higher": 3}, "in_PBE0-D3(BJ)": {"bonds_to_the_centre": [{"ligand": "H", "count": 1, "distances_Å": {"Zn–H": 1.526}, "bond_order": 0.55, "relaxed_force_constant_N_per_m": 220, "ligand's_intrinsic_charge_e": -0.51}, {"ligand": "Me", "count": 1, "distances_Å": {"Zn–C": 1.926}, "bond_order": 0.51, "relaxed_force_constant_N_per_m": 231, "ligand's_intrinsic_charge_e": -0.58}], "angles_degrees": {"C–Zn–H": [180]}, "centre's_charge_e": {"intrinsic": 1.1, "Bader": 0.77}, "dipole_moment_D": 0.49, "highest_filled_level_eV": -7.56, "orbital_gap_eV": 7.21, "zero_point_energy_kJ_per_mol": 108.8, "entropy_at_298_K_J_per_mol_K": 253, "strongest_harmonic_infrared_bands_[cm⁻¹,km/mol]": [[438, 75], [574, 15], [706, 131], [1940, 223], [3123, 22]], "atoms_Å": "Zn 0.000 0.000 0.000; H -0.489 -0.570 1.329; C 0.618 0.719 -1.676; H -0.087 0.501 -2.482; H 1.585 0.294 -1.955; H 0.734 1.804 -1.620"}}, {"species": "HN=CMe2", "name": "2-propanimine", "formula": "C3H7N", "smiles": "CC(C)=N", "spin": "singlet"}], "run_times": ["search over shapes, conformers and spins, with the learned potential OrbMol-v2, 3 runs (6 to 17 atoms): 21 to 102 s each on 4 vCPUs (AMD EPYC, Intel Xeon).", "PBE0-D3(BJ) relaxations and vibrations, in the DFT code (17 atoms): 134 s on 8 vCPUs (AMD EPYC).", "single points in four functionals, with PBE0's charges and bond orders, in the DFT code, 2 runs (17 atoms): 106 to 107 s each on 8 vCPUs (AMD EPYC).", "PBE0-D3(BJ) relaxations and vibrations, in the DFT code, 2 runs (6 to 11 atoms): 34 to 71 s each on 4 vCPUs (AMD EPYC).", "single points in four functionals, with PBE0's charges and bond orders, in the DFT code, 2 runs (6 to 11 atoms): 38 to 56 s each on 4 vCPUs (AMD EPYC).", "CCSD(T) in a triple-zeta basis, and MP2 in a quadruple-zeta one, in the DFT code, 2 runs (17 atoms): 272 to 282 s each on 16 vCPUs (AMD EPYC).", "CCSD(T) in a triple-zeta basis, and MP2 in a quadruple-zeta one, in the DFT code, 2 runs (6 to 11 atoms): 12 to 25 s each on 8 vCPUs (AMD EPYC).", "search for the saddle point, with the learned potential OrbMol-v2 (17 atoms): 155 s on 4 vCPUs (AMD EPYC).", "PBE0-D3(BJ) saddle search and vibrations, in the DFT code (17 atoms): 92 s on 8 vCPUs (AMD EPYC)."]}